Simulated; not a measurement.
{"series": "Capture at the (0/-1) level of interstitial Ag, in several hosts", "what_changes": "the host", "about": "These values are gathered from the members' own records, and the series may have further members that aren't given here. A pair of members is compared in the methods that have both. The methods disagree on it if two put it in opposite orders, each by more than any stated margin, and it's otherwise too close to tell if one is within that margin. Signs are counted likewise. A percentage is null where the mean size is within the margin. Agreement between methods doesn't show that they're right.", "quantities": [{"quantity": "the level above the valence band, in eV", "methods_and_checks": ["DFT, in supercells of 120 to 224 sites, with the screened hybrid HSE06, r²SCAN with 1/ε∞ of exact exchange (DD-r²SCAN), the middle-range hybrid HISS and plain r²SCAN. Each has its own band edges and its own curves, along the line between the two charges' minima. A small v is a vacancy. HSE06's levels passed their lab check, missing 55 measured ones, mostly in Si, Ge and GaN, by 0.13 eV on average (10% of the gap), while HISS's and r²SCAN's failed it. HSE06's differences within a host missed by 0.14 eV, nearly their own mean size, its only three in oxides were about 0.4 eV too shallow, and no gate oxide or silicon nitride was checked."], "members": [{"member": "Ag_i in monoclinic HfO₂", "note": "0 is never the stable charge. Its own record has further notes.", "HSE06": 4.61, "DD-r²SCAN": 5.14, "HISS": 5.38, "r²SCAN": 3.78}, {"member": "Ag_i in β-Si₃N₄", "HSE06": 4.67, "DD-r²SCAN": 5.39, "HISS": 5.44, "r²SCAN": 3.97}, {"member": "Ag_i in α-Al₂O₃", "note": "0 is never the stable charge. Its own record has further notes.", "HSE06": 6.24, "DD-r²SCAN": 7.43, "HISS": 6.99, "r²SCAN": 5.51}], "agreement": {"margin": 0.03, "all methods": {"on_each_member's_sign": {"agree": 3, "disagree": 0}, "on_each_pair's_order": {"agree": 3, "disagree": 0}}, "DD-r²SCAN against HSE06": {"on_each_member's_sign": {"agree": 3, "disagree": 0}, "on_each_pair's_order": {"agree": 3, "disagree": 0}, "mean_difference": 0.813, "mean_absolute_difference_as_percent_of_the_mean_size": 15.7, "mean_absolute_difference_in_changes_between_members_as_percent_of_their_mean_size": 40.5}, "HISS against HSE06": {"on_each_member's_sign": {"agree": 3, "disagree": 0}, "on_each_pair's_order": {"agree": 3, "disagree": 0}, "mean_difference": 0.763, "mean_absolute_difference_as_percent_of_the_mean_size": 14.8, "mean_absolute_difference_in_changes_between_members_as_percent_of_their_mean_size": 1.2}, "r²SCAN against HSE06": {"on_each_member's_sign": {"agree": 3, "disagree": 0}, "on_each_pair's_order": {"agree": 3, "disagree": 0}, "mean_difference": -0.753, "mean_absolute_difference_as_percent_of_the_mean_size": 14.6, "mean_absolute_difference_in_changes_between_members_as_percent_of_their_mean_size": 8.0}}}, {"quantity": "the mean of the two charges' relaxation energies, in eV", "methods_and_checks": ["DFT, in supercells of 120 to 224 sites, with the screened hybrid HSE06, r²SCAN with 1/ε∞ of exact exchange (DD-r²SCAN), the middle-range hybrid HISS and plain r²SCAN. Each has its own band edges and its own curves, along the line between the two charges' minima. A small v is a vacancy. These missed their lab check: 20 in HSE06, mostly in GaN, were too large by 0.17 eV on average (53% of their mean), as an offset and not a factor, though changes within a host were good to 28%."], "members": [{"member": "Ag_i in monoclinic HfO₂", "note": "0 is never the stable charge. Its own record has further notes.", "HSE06": 1.24, "DD-r²SCAN": 1.3, "HISS": 1.35, "r²SCAN": 1.15}, {"member": "Ag_i in β-Si₃N₄", "HSE06": 0.93, "DD-r²SCAN": 0.99, "HISS": 1.02, "r²SCAN": 0.85}, {"member": "Ag_i in α-Al₂O₃", "note": "0 is never the stable charge. Its own record has further notes.", "HSE06": 1.79, "DD-r²SCAN": 1.98, "HISS": 2.01, "r²SCAN": 1.69}], "agreement": {"margin": 0.03, "all methods": {"on_each_member's_sign": {"agree": 3, "disagree": 0}, "on_each_pair's_order": {"agree": 3, "disagree": 0}}, "DD-r²SCAN against HSE06": {"on_each_member's_sign": {"agree": 3, "disagree": 0}, "on_each_pair's_order": {"agree": 3, "disagree": 0}, "mean_difference": 0.103, "mean_absolute_difference_as_percent_of_the_mean_size": 7.8, "mean_absolute_difference_in_changes_between_members_as_percent_of_their_mean_size": 15.1}, "HISS against HSE06": {"on_each_member's_sign": {"agree": 3, "disagree": 0}, "on_each_pair's_order": {"agree": 3, "disagree": 0}, "mean_difference": 0.14, "mean_absolute_difference_as_percent_of_the_mean_size": 10.6, "mean_absolute_difference_in_changes_between_members_as_percent_of_their_mean_size": 15.1}, "r²SCAN against HSE06": {"on_each_member's_sign": {"agree": 3, "disagree": 0}, "on_each_pair's_order": {"agree": 3, "disagree": 0}, "mean_difference": -0.09, "mean_absolute_difference_as_percent_of_the_mean_size": 6.8, "mean_absolute_difference_in_changes_between_members_as_percent_of_their_mean_size": 2.3}}}, {"quantity": "the classical barrier to capturing an electron, in eV, where the level is in the gap and the curves give one under 2.5", "methods_and_checks": ["DFT, in supercells of 120 to 224 sites, with the screened hybrid HSE06, r²SCAN with 1/ε∞ of exact exchange (DD-r²SCAN), the middle-range hybrid HISS and plain r²SCAN. Each has its own band edges and its own curves, along the line between the two charges' minima. A small v is a vacancy. These missed their lab check: half of 16 in HSE06 were 0.12 to 2.3 eV where the measured activation energy is under 0.09, so a high one doesn't show that the real capture is slow."], "members": [{"member": "Ag_i in monoclinic HfO₂", "note": "0 is never the stable charge. Its own record has further notes.", "HSE06": 0.0, "DD-r²SCAN": 0.08, "HISS": 0.0, "r²SCAN": 0.01}, {"member": "Ag_i in β-Si₃N₄", "HSE06": 0.04, "HISS": 0.06, "r²SCAN": 0.02}, {"member": "Ag_i in α-Al₂O₃", "note": "0 is never the stable charge. Its own record has further notes.", "HSE06": 0.01, "HISS": 0.05, "r²SCAN": 0.0}]}]}